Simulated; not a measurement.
{"formula": "NiPt5", "space_group": "P-62m", "property": "orbital make-up of the electronic states", "method": {"name": "r²SCAN, with Löwdin's projections of the states", "program": "our DFT code", "known_error": "In our tests on 61 crystals, our DFT code and VASP agreed within 0.05 eV on a centre and 1 point on a share nine times in ten, but another choice of orbitals often changes a share by 10 to 60% of itself, and typically moves a centre by 0.1 eV, or by 0.3 for an early metal's d and 0.7 for a metal's p."}, "notes": ["Our DFT code projects the states on free atoms' orbitals, made orthogonal by Löwdin's method, and our own script averages over energy, so counts and shares are approximate.", "A shell's centre is the mean energy of the middle 80% of its filled states, over all its element's atoms, and its marks are the means around their 10% and 90% points. Its count includes its share of the bonds, so a formally empty shell has one too.", "Energies are from the Fermi level, and states are counted down to −12 eV. A shell may have gaps between its marks, so its centre is a mean and needn't be a level. Weight in a distant band can pull a mark far out, and the centre too.", "Densities of states are of both spins, and are converged to about 5%, except beside narrow peaks and in dips. Those at the Fermi level are averaged over about 0.1 eV, so beside a steep edge they take in its tail.", "The rest of the states lies in shells that aren't named, such as most elements' outer s, or in no orbital, as between the atoms. Most metals' empty p shells aren't projected on, so their neighbours' counts and shares take in part of that weight.", "These states are calculated without spin–orbit coupling, which would split Pt 5d.", "The remaining notes are on the crystal's structure and ground state.", "r²SCAN can give a metal moments that are too large, or that the real one lacks, and can choose the wrong order."], "caution": "The crystal's structure or ground state is in some doubt; see the notes after the results.", "values": {"filled_shells": {"Ni 3d": {"electrons_per_atom": 8.7, "centre_eV": -2.06, "lower_mark_eV": -4.1, "upper_mark_eV": -0.5}, "Pt 5d": {"electrons_per_atom": 9.0, "centre_eV": -3.42, "lower_mark_eV": -6.1, "upper_mark_eV": -0.6}}, "states_at_the_fermi_level_per_eV_per_atom": 1.12, "mean_states_per_eV_per_atom_in_ranges_from_the_fermi_level": {"−1.5 to 0 eV": 1.46, "−0.3 to 0 eV": 1.57, "0 to 0.3 eV": 0.98, "0 to 1.5 eV": 0.6}, "shares_at_the_fermi_level_percent": {"Pt 5d": 75, "Ni 3d": 19, "the rest": 6}, "states_at_the_fermi_level_per_eV_per_atom_of_its_element": {"Ni 3d": 1.29, "Pt 5d": 1.0}}, "structure": {"cell": {"a": 4.713, "c": 4.621}, "sites": [["Ni", "1a", 0, 0, 0], ["Pt", "2c", "1/3", "2/3", 0], ["Pt", "3g", 0.3328, 0, 0.5]], "relaxed_in": "r²SCAN", "starting_structure": "a calculated one from the Alexandria database"}, "ground_state": {"method": "r²SCAN", "program": "our DFT code", "energy_above_hull_meV_per_atom": 90, "magnetic_order": "ferromagnetic"}, "notes_on_the_results": {"notes": ["Within 1.5 eV of the Fermi level the density of states, per eV and atom and averaged over about 0.1 eV, is highest (1.72) at −0.25 eV. Within 1.5 eV of the Fermi level it is lowest (0.29) at +1.35 eV.", "The remaining notes are on the crystal's structure and ground state.", "Another structure of this formula, one from Alexandria in space group Cmmm, lies 90 meV per atom below the crystal."]}, "run_times": {"this_property": ["Our DFT code, r²SCAN single point with density of states (6 atoms, 648 k-points, 3,584-point k-mesh for the density of states, spin-polarised): 56 s on 16 vCPUs (Intel Xeon)."]}}